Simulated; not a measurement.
{"formula": "K4SrNp3O12", "space_group": "Im-3m", "property": "refractive index and optical absorption", "method": {"name": "r²SCAN by independent particles, moved to HSE06's gap, without excitons, local fields, phonons or spin–orbit coupling", "program": "dft", "known_error": "We have no test on magnets, and in our tests on 54 other crystals with direct gaps over 1.2 eV, it missed the refractive index measured below the gap by 3% on average."}, "notes": ["Spin–orbit coupling, which is left out, splits a partly filled f shell, and may change the gap and this spectrum markedly.", "The onsets share the error of HSE06's gap. We have no test on such magnets, and in our tests on four magnetic dioxides of actinides HSE06 missed the measured gap by 0.3 eV on average.", "The remaining notes are on the crystal's structure and ground state.", "A partly filled 5f shell has several states in r²SCAN, and a calculation can end in one that is up to 0.1 eV per atom above the lowest, with another gap and another ranking of the magnetic orders.", "The ground state's moments on neptunium are the spins alone, without the orbital moments that spin–orbit coupling brings. The real moments on neptunium, and their order, may be quite different, or they may vanish.", "r²SCAN puts the filled 5f levels of neptunium too high and the empty ones too low, so the real gap may be much wider than r²SCAN's, as it was by 1.5 to 2 eV in our tests of three dioxides.", "With spin–orbit coupling a gap in r²SCAN is usually too narrow, so it needn't be nearer the real one than the gap without.", "r²SCAN can choose the wrong magnetic order, or give one to a crystal that really has none."], "caution": "Some of these results are doubtful; see the notes after them.", "values": {"refractive_index_at_long_wavelengths": 1.97, "electronic_permittivity": 3.88, "refractive_index_at_589_nm": 2.03, "abbe_number": 23, "onset_of_direct_absorption_at_1_per_μm_eV": 4.29, "onset_above_band_gap_eV": 0.67, "onset_of_direct_absorption_at_10_per_μm_eV": 4.51, "direct_absorption_at_589_nm_per_μm": 0, "efficiency_of_an_ideal_solar_cell_0.5_μm_thick_by_direct_absorption_percent": 0.0}, "structure": {"cell": {"a": 8.637}, "sites": [["K", "8c", 0.25, 0.25, 0.25], ["Sr", "2a", 0, 0, 0], ["Np", "6b", 0, 0.5, 0.5], ["O", "12d", 0.25, 0, 0.5], ["O", "12e", 0.2794, 0, 0]], "relaxed_in": "r²SCAN", "starting_structure": "a calculated one from the Alexandria database"}, "ground_state": {"method": "r²SCAN", "program": "dft", "energy_above_hull_meV_per_atom": 0, "magnetic_order": "antiferromagnetic"}, "notes_on_the_results": {"notes": ["Every transition is moved up by 1.93 eV, which makes the least direct gap 3.65 eV, as in HSE06. The band gap in HSE06 is 3.62 eV, and without phonons nothing is absorbed between the two. The calculated cell, of 40 atoms, is nearly 8 copies of a smaller one, whose bands it folds together, so the least direct gap here may be an indirect gap of that smaller cell.", "The transition across r²SCAN's least direct gap is forbidden or nearly so: its Kane energy 2|p|²/m is under 0.01 eV. The first transition at that point whose mean Kane energy is 1 eV or more lies 0.86 eV higher.", "Direct absorption that is under 1 per μm, but can still matter in a thick piece, begins at the least direct gap of 3.65 eV.", "Up to 11 eV, the mean ε₂, smoothed by 0.1 eV, has 5 peaks, of which the lowest in energy and the most prominent are 3.8 at 4.8 eV, 3.4 at 5.4 eV, 3.4 at 7.2 eV and 3.6 at 8.3 eV.", "The shift exceeds the gap that it corrects, so the strength of the absorption near the edge is uncertain. Where that absorption is strong, the index is uncertain too, even at long wavelengths. In a magnet one shift for all transitions is crude, and those within an ion's own shell, which colour many such crystals, are missing. With Np, spin–orbit coupling could lower the edge by anything from almost nothing to about 1.2 eV, and no value from this spectrum is corrected for that. If p, d or f levels of Np form a band edge, spin–orbit coupling mixes them, which can brighten a weak or forbidden transition, though not one that parity forbids. r²SCAN misplaces the f levels of Np, so the transitions from or to them are unreliable.", "The remaining notes are on the crystal's structure and ground state.", "The ground state's band edges weren't searched for again with spin–orbit coupling, so its gap with that may be too wide."]}, "run_times": {"this_property": ["HSE06 single point with band energies, 2 runs (40 atoms, 3×3×3 k-mesh, bands at 3 k-points, spin-polarised): 4.9 to 7.8 min each on 32 vCPUs (Intel Xeon).", "PBEsol+U single point, 2 runs (40 atoms, 4 k-points, spin-polarised): 18 to 31 s each on 4 vCPUs (Intel Xeon).", "PBEsol+U search for the lowest filling of the orbitals (40 atoms, 4 k-points, spin-polarised, light settings): 33 s on 4 vCPUs (Intel Xeon).", "r²SCAN single point with independent-particle optics, 2 runs (40 atoms, 54 k-points, spin-polarised): 38 s (1 k-point for the optics, 141 empty bands) and 26 min (213 empty bands, k·p interpolation between the k-points) on 16 vCPUs (Intel Xeon).", "Together these used 14 vCPU-hours."]}}